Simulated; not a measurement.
{"formula": "BaAg(CO3)2", "space_group": "C2/c", "property": "band gap", "method": {"name": "HSE06, without phonons or spin–orbit coupling", "program": "dft", "known_error": "We have no test on such magnets, and in our tests on 44 magnetic insulators of 3d metals HSE06 missed the measured gap by 0.7 eV on average."}, "notes": ["Whether the gap is direct is judged in the zone of the magnetic cell, which is twice as large as the crystal's primitive cell and folds its bands.", "The remaining notes are on the crystal's structure and ground state.", "r²SCAN can choose the wrong magnetic order, or give one to a crystal that really has none."], "caution": "The crystal's structure or ground state is in some doubt; see the notes after the results.", "structure": {"cell": {"a": 8.801, "b": 9.306, "c": 6.507, "beta": 104}, "sites": [["Ag", "4e", 0, 0.1065, 0.25], ["Ba", "4e", 0, 0.6662, 0.25], ["C", "8f", 0.2224, 0.3682, 0.3239], ["O", "8f", 0.1383, 0.5775, -0.0655], ["O", "8f", 0.1383, 0.0863, 0.6731], ["O", "8f", 0.1776, 0.2566, 0.201]], "relaxed_in": "r²SCAN", "starting_structure": "a calculated one from the Alexandria database"}, "values": {"band_gap_eV": 1.57, "gap_type": "indirect, but nearly direct", "least_direct_gap_eV": 1.58, "sizes_of_the_largest_moments_within_atomic_spheres_μB": {"Ag": 0.47, "O": 0.12}}, "ground_state": {"method": "r²SCAN", "program": "dft", "energy_above_hull_meV_per_atom": 34, "band_gap_eV": 0.53, "magnetic_order": "antiferromagnetic"}, "notes_on_the_results": {"notes": ["The remaining notes are on the crystal's structure and ground state.", "The crystal's relaxation moved far from the starting structure."]}, "run_times": {"this_property": ["HSE06 single point with band energies (40 atoms, 20 k-points, bands at 9 k-points, spin-polarised): 78 s on 32 vCPUs (AMD EPYC)."]}}